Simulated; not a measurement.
{"formula": "CaLaMnMoO6", "space_group": "Pc", "property": "electric field gradients and quadrupole couplings", "method": {"name": "r²SCAN+U (U = 1.7 eV on Mn and 2.7 eV on Mo)", "program": "dft", "known_error": "In our tests on 74 crystals, none a known magnet or with a U, 83 quadrupole couplings lay typically 10% from the measured ones, but small ones can be far off, and in four salts with nearly degenerate d orbitals Fe's Mössbauer splittings were mostly 1.6 to 3 times too large."}, "notes": ["The gradients are for atoms at rest. Vzz is the tensor's principal value of largest size. A coupling is the size of eQVzz/h, for the isotope's tabulated quadrupole moment Q (Stone, IAEA, INDC(NDS)-0833, 2021). A site's number counts its element's sites in the structure's order.", "The gradients are those of the magnetic state, whose order, uneven filling of the orbitals or slight distortion can give a site a gradient or an asymmetry that the structure's symmetry forbids. Where it makes a site's atoms differ, the largest is given. An NQR line leaves out the hyperfine field of that order, which would split it.", "The remaining notes are on the crystal's structure and ground state.", "The gap in r²SCAN+U may be too narrow, but a U on Mo or W can also open a gap in a crystal that is really a metal.", "r²SCAN+U can choose the wrong magnetic order, or give one to a crystal that really has none."], "caution": "Some of these results are doubtful; see the notes after them.", "structure": {"cell": {"a": 5.546, "b": 5.689, "c": 9.665, "beta": 124.23}, "sites": [["Ca", "2a", 0, 0.1949, 0], ["La", "2a", 0.4699, 0.2994, 0.4898], ["Mn", "2a", 0.2326, 0.2482, 0.7446], ["Mo", "2a", 0.732, 0.2486, 0.244], ["O", "2a", 0.0725, 0.0547, 0.2931], ["O", "2a", 0.3871, 0.4419, 0.1941], ["O", "2a", 0.5003, 0.0273, 0.6963], ["O", "2a", 0.5922, 0.2834, 0.003], ["O", "2a", 0.8852, 0.2127, 0.4884], ["O", "2a", 0.9619, 0.4703, 0.7984]], "relaxed_in": "r²SCAN+U (U = 1.7 eV on Mn and 2.7 eV on Mo)", "starting_structure": "a calculated one from the Alexandria database"}, "values": {"sites": {"Ca": {"Vzz_1e21_V_per_m2": -2.59, "asymmetry": 0.38, "isotope": "43Ca", "quadrupole_coupling_size_MHz": 2.55, "highest_NQR_line_MHz": 0.539}, "La": {"Vzz_1e21_V_per_m2": -12.1, "asymmetry": 0.11, "isotope": "139La", "quadrupole_coupling_size_MHz": 60.3, "highest_NQR_line_MHz": 12.9}, "Mn": {"Vzz_1e21_V_per_m2": 3.28, "asymmetry": 0.36, "Vzz_axis": "towards a neighbouring O", "isotope": "55Mn", "quadrupole_coupling_size_MHz": 26.1, "highest_NQR_line_MHz": 7.65}, "Mo": {"Vzz_1e21_V_per_m2": 6.98, "asymmetry": 0.36, "isotope": "95Mo", "quadrupole_coupling_size_MHz": 3.71, "highest_NQR_line_MHz": 1.09}, "O1": {"Vzz_1e21_V_per_m2": 3.25, "asymmetry": 0.83, "isotope": "17O", "quadrupole_coupling_size_MHz": 2.01, "highest_NQR_line_MHz": 0.547}, "O2": {"Vzz_1e21_V_per_m2": 3.2, "asymmetry": 0.63, "isotope": "17O", "quadrupole_coupling_size_MHz": 1.98, "highest_NQR_line_MHz": 0.557}, "O3": {"Vzz_1e21_V_per_m2": 0.93, "asymmetry": 0.54, "isotope": "17O", "quadrupole_coupling_size_MHz": 0.578, "highest_NQR_line_MHz": 0.165}, "O4": {"Vzz_1e21_V_per_m2": 3.64, "asymmetry": 0.89, "isotope": "17O", "quadrupole_coupling_size_MHz": 2.25, "highest_NQR_line_MHz": 0.606}, "O5": {"Vzz_1e21_V_per_m2": 3.86, "asymmetry": 0.39, "isotope": "17O", "quadrupole_coupling_size_MHz": 2.39, "highest_NQR_line_MHz": 0.696}, "O6": {"Vzz_1e21_V_per_m2": -1.88, "asymmetry": 0.26, "isotope": "17O", "quadrupole_coupling_size_MHz": 1.17, "highest_NQR_line_MHz": 0.345}}}, "ground_state": {"method": "r²SCAN+U", "program": "dft", "energy_above_hull_meV_per_atom": 13, "magnetic_order": "antiferromagnetic"}, "notes_on_the_results": {"notes": ["By Löwdin's projections, Mn's d orbitals hold 5.22 electrons, and dxy + dx²−y² − (dxz + dyz)/2 − dz² is +0.02, with z along the axis of Vzz. These counts move charge from anions to cations, so they compare only between sites with like neighbours, and to about 0.03 electron. A positive imbalance makes Vzz more positive, but uneven p orbitals, which aren't counted, often outweigh it.", "Where the asymmetry is near 1, Vzz's sign and axis say little.", "The remaining notes are on the crystal's structure and ground state.", "The electrons with a U may settle in several states, and this is the lowest that a search found in this cell."]}, "run_times": {"this_property": ["r²SCAN+U single point with electric field gradients (40 atoms, 75 k-points, spin-polarised): 69 s on 16 vCPUs (AMD EPYC).", "r²SCAN+U single point (40 atoms, 75 k-points, spin-polarised): 1.9 min on 16 vCPUs (AMD EPYC).", "Together these used 50 vCPU-minutes."]}}